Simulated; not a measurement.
{"formula": "LaNiRh4Sn2", "space_group": "R-3m", "property": "Bader charges", "method": {"name": "r²SCAN, with Bader's analysis of the density", "program": "our DFT code", "known_error": "In our tests on over 100 crystals, our DFT code's and VASP's mean charges of an element differed by 0.01 e in the median, and by about 0.3 e at most, in perchlorates, where our DFT code's match a calculation with all the electrons."}, "notes": ["Sites are numbered by element in the order of the structure's list, and are given only where an element's atoms differ by 0.05 e or more.", "A Bader charge is not an oxidation state: in a salt it's usually smaller, and in an alloy it also counts how the atoms share the space.", "Our own script averages the atoms' charges, and gives any maximum of the density on a bond between two like atoms of a non-metal or metalloid to those atoms.", "Electrons between the atoms, as in an electride, count as an atom's unless the density has a maximum there.", "The values leave out spin–orbit coupling.", "The remaining notes are on the crystal's structure and ground state.", "r²SCAN can give a metal moments that are too large, or that the real one lacks, and can choose the wrong order."], "structure": {"cell": {"a": 4.396, "c": 25.546}, "sites": [["La", "3a", 0, 0, 0], ["Ni", "3b", 0, 0, 0.5], ["Rh", "6c", 0, 0, 0.1321], ["Rh", "6c", 0, 0, 0.4026], ["Sn", "6c", 0, 0, 0.2366]], "relaxed_in": "r²SCAN", "starting_structure": "a calculated one from the Alexandria database"}, "values": {"mean_charges_e": {"La": 1.47, "Ni": 0.25, "Rh": -0.71, "Sn": 0.55}, "charges_of_unlike_sites_e": {"Rh1": -0.53, "Rh2": -0.88}, "mean_basin_volumes_Å3": {"La": 21.6, "Ni": 11.0, "Rh": 18.9, "Sn": 17.2}}, "ground_state": {"method": "r²SCAN", "program": "our DFT code", "energy_above_hull_meV_per_atom": 64, "magnetic_order": "antiferromagnetic"}, "run_times": {"this_property": ["Our DFT code, r²SCAN single point with Bader charges (16 atoms, 361 k-points, spin-polarised): 48 s on 16 vCPUs (AMD EPYC)."]}}